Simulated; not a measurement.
{"material": "amorphous Hf₀.₇La₀.₃O₁.₃₅N₀.₃₄ on GaN", "family": "amorphous insulators on GaN and silicon carbide", "design": {"channel": "GaN", "host": "Hf", "guest": "La", "share": 0.3, "nitrogen": 0.2}, "what": "one cell of amorphous Hf₀.₇La₀.₃O₁.₃₅N₀.₃₄", "formula": "Hf26La11N13O49", "method": "Quenched from the melt with the learned potential PET-MAD, which also gave the vibrations, and relaxed with its cell in r²SCAN (our DFT code). The gap with vibrations is from one snapshot, so its difference from the gap at rest is noisy. A gap is at Γ. It passes over one filled level for every 20 anions, and up to as many empty ones that are spread over fewer than ten atoms. The optical permittivity is from r²SCAN in VASP.", "check_against_measurements": {"summary": "Barriers for holes were compared with 18 photoemission values from three groups, mostly of simple oxides on GaN. A change of insulator within one group's values was 0.63 eV off, against 1.03 eV for predicting no change, but among the metal oxides alone it was hardly better than predicting no change. Barriers for electrons failed the same check (1.6 eV off, no better than no change), and oxynitrides, the interface's own dipole and the other properties are unchecked.", "properties": {"barrier for holes": {"bar": "missed, with an error in a change of 0.63 eV, where 0.5 was allowed and predicting no change gives 1.03", "least_change_taken_as_resolved": "0.65 eV"}}, "failed": {"barrier for electrons": "an error in a change of 1.63 eV, against a bar of 0.50 and 1.60 for predicting no change"}}, "known_limit": "Against 12 measured cases on GaN and SiC, ten of this method's conduction edges were within about 0.8 eV, as often high as low. MgO's was about 3 eV too low, and that of an oxide of Al and Ti 1.5 eV too high. So a change in the barrier for electrons between insulators was no better than predicting none.", "caveats": ["By our own rule, a cell is partly crystallised if its cations' strongest Bragg peak is over half a perfect crystal's. Glassy ones have 0.15 to 0.4 of it, and some lie between.", "The hybrid's gaps of these glasses can miss those of real films by about 2 eV either way. Silica's is 9.9 eV against a measured 8.9 (Afanas'ev and Stesmans, 2000), and MgO's barriers on GaN are 2.3 eV for holes and 0.1 for electrons, against a measured 1.2 and 2.8 (Supardan and colleagues, 2019)."], "quench_ps": 13.8, "partly_crystallised": false, "density_g_cm3": 8.221, "optical_permittivity_zz": 4.762, "gap_ev": {"r2scan": 3.427, "hse06": 4.26, "dielectric_dependent_pbe0": 4.68, "dielectric_dependent_pbe0_with_vibrations": 4.647}, "cations": {"Hf": {"anions_around": 5.962, "median_bond_angstrom": 2.114}, "La": {"anions_around": 6.636, "median_bond_angstrom": 2.52}}, "largest_force_left_ev_angstrom": 0.038, "structure_from_learned_potential": {"lattice_angstrom": [[11.267, 0.0, 0.0], [0.0, 11.267, 0.0], [0.0, 0.0, 11.267]], "sites_fractional": [["La", 0.2378, 0.2193, 0.9425], ["La", 0.2213, 0.4151, 0.4114], ["O", 0.7354, 0.9028, 0.1713], ["Hf", 0.5791, 0.2972, 0.4831], ["Hf", 0.9176, 0.2849, 0.4312], ["O", 0.1658, 0.6223, 0.3942], ["La", 0.1057, 0.1201, 0.2167], ["Hf", 0.8136, 0.998, 0.7332], ["O", 0.0256, 0.3002, 0.5782], ["O", 0.6116, 0.471, 0.4798], ["Hf", 0.2951, 0.5266, 0.0827], ["N", 0.7052, 0.306, 0.8917], ["O", 0.8598, 0.5552, 0.9288], ["Hf", 0.0116, 0.4699, 0.9468], ["O", 0.9386, 0.6556, 0.6099], ["O", 0.5392, 0.7266, 0.8052], ["O", 0.3279, 0.4722, 0.2509], ["La", 0.2999, 0.7884, 0.4413], ["O", 0.1974, 0.4464, 0.9381], ["O", 0.4359, 0.969, 0.7973], ["Hf", 0.5456, 0.8981, 0.1885], ["Hf", 0.0185, 0.9775, 0.4769], ["O", 0.2444, 0.0545, 0.0632], ["N", 0.8868, 0.8588, 0.8279], ["O", 0.3673, 0.9639, 0.5402], ["N", 0.9307, 0.4877, 0.4427], ["N", 0.707, 0.0182, 0.8915], ["O", 0.0062, 0.3681, 0.7963], ["Hf", 0.8617, 0.1987, 0.9453], ["O", 0.5748, 0.269, 0.6682], ["La", 0.7389, 0.12, 0.2492], ["O", 0.3481, 0.635, 0.9179], ["Hf", 0.2747, 0.8828, 0.0851], ["O", 0.9304, 0.1087, 0.3769], ["Hf", 0.772, 0.5523, 0.5136], ["Hf", 0.5187, 0.3623, 0.9062], ["Hf", 0.252, 0.5404, 0.7868], ["La", 0.3858, 0.0763, 0.3759], ["O", 0.5854, 0.7228, 0.1807], ["Hf", 0.7809, 0.7112, 0.1905], ["O", 0.304, 0.2102, 0.2367], ["N", 0.7995, 0.4748, 0.673], ["La", 0.4011, 0.1303, 0.6745], ["Hf", 0.0008, 0.4785, 0.6533], ["Hf", 0.7427, 0.3062, 0.7132], ["Hf", 0.8151, 0.9092, 0.9973], ["O", 0.4367, 0.6414, 0.4559], ["O", 0.1828, 0.4858, 0.6247], ["O", 0.6009, 0.9387, 0.3629], ["O", 0.8711, 0.0739, 0.0757], ["O", 0.8831, 0.8575, 0.441], ["N", 0.4571, 0.8585, 0.011], ["N", 0.0033, 0.0151, 0.6495], ["N", 0.5646, 0.2345, 0.3172], ["O", 0.4063, 0.44, 0.7774], ["O", 0.0664, 0.533, 0.1149], ["Hf", 0.5349, 0.0295, 0.9393], ["Hf", 0.0386, 0.1836, 0.7216], ["O", 0.1653, 0.0417, 0.3931], ["O", 0.8257, 0.3146, 0.2824], ["La", 0.5372, 0.5491, 0.2854], ["O", 0.5934, 0.3532, 0.0875], ["N", 0.5403, 0.0765, 0.1224], ["N", 0.7641, 0.5323, 0.1765], ["O", 0.2164, 0.8511, 0.9065], ["La", 0.7681, 0.6769, 0.7949], ["O", 0.3789, 0.3515, 0.0297], ["O", 0.7186, 0.6858, 0.3691], ["O", 0.7099, 0.7511, 0.9922], ["O", 0.4655, 0.5617, 0.0949], ["O", 0.1208, 0.8868, 0.1887], ["O", 0.4591, 0.1872, 0.8866], ["O", 0.0718, 0.5954, 0.8024], ["O", 0.3737, 0.8915, 0.2508], ["O", 0.7572, 0.259, 0.5174], ["O", 0.1039, 0.8196, 0.5173], ["O", 0.2188, 0.1861, 0.7428], ["Hf", 0.3747, 0.807, 0.8299], ["Hf", 0.9276, 0.4634, 0.2334], ["O", 0.0378, 0.1612, 0.9058], ["N", 0.9091, 0.3504, 0.0468], ["O", 0.4008, 0.258, 0.501], ["N", 0.8551, 0.1738, 0.7557], ["Hf", 0.0077, 0.6778, 0.4418], ["O", 0.3074, 0.6998, 0.6953], ["Hf", 0.5406, 0.6829, 0.992], ["Hf", 0.0623, 0.7202, 0.1557], ["La", 0.0705, 0.8161, 0.7443], ["Hf", 0.7453, 0.4416, 0.0191], ["N", 0.9435, 0.666, 0.2751], ["O", 0.9229, 0.7753, 0.0694], ["O", 0.0599, 0.3272, 0.3084], ["O", 0.7031, 0.9534, 0.607], ["Hf", 0.4701, 0.2436, 0.1632], ["O", 0.6136, 0.5285, 0.9112], ["O", 0.6829, 0.6981, 0.5912], ["La", 0.5003, 0.5929, 0.6393], ["Hf", 0.7086, 0.8411, 0.4717], ["O", 0.2419, 0.6974, 0.122]]}, "structure_after_r2scan": {"lattice_angstrom": [[11.239, 0.051, -0.167], [0.051, 11.107, -0.011], [-0.167, -0.011, 11.547]], "sites_fractional": [["La", 0.2392, 0.2066, 0.9477], ["La", 0.2217, 0.4282, 0.4107], ["O", 0.7385, 0.9062, 0.1703], ["Hf", 0.5662, 0.3005, 0.4802], ["Hf", 0.9249, 0.2968, 0.4336], ["O", 0.1497, 0.6453, 0.3657], ["La", 0.0973, 0.1037, 0.2161], ["Hf", 0.8197, 0.9925, 0.739], ["O", 0.0276, 0.2932, 0.5819], ["O", 0.578, 0.4776, 0.4827], ["Hf", 0.3001, 0.5219, 0.0786], ["N", 0.697, 0.3072, 0.8807], ["O", 0.8634, 0.5576, 0.9219], ["Hf", 0.0161, 0.4707, 0.9416], ["O", 0.9493, 0.668, 0.6239], ["O", 0.5391, 0.7269, 0.8079], ["O", 0.3279, 0.4744, 0.2502], ["La", 0.2772, 0.8152, 0.4162], ["O", 0.2024, 0.4402, 0.9358], ["O", 0.4451, 0.9694, 0.795], ["Hf", 0.5499, 0.9038, 0.1856], ["Hf", 0.0085, 0.9786, 0.484], ["O", 0.2166, 0.0437, 0.0659], ["N", 0.893, 0.8565, 0.8383], ["O", 0.3688, 0.9785, 0.5328], ["N", 0.9375, 0.4929, 0.4721], ["N", 0.7224, 0.028, 0.9024], ["O", 0.0109, 0.3676, 0.7951], ["Hf", 0.8596, 0.1901, 0.9434], ["O", 0.5892, 0.2262, 0.6402], ["La", 0.7466, 0.1218, 0.2446], ["O", 0.3534, 0.6286, 0.9224], ["Hf", 0.2734, 0.8758, 0.085], ["O", 0.9134, 0.1118, 0.3908], ["Hf", 0.7597, 0.5238, 0.518], ["Hf", 0.5163, 0.3642, 0.9085], ["Hf", 0.2573, 0.5379, 0.7904], ["La", 0.3873, 0.0873, 0.3697], ["O", 0.5892, 0.7268, 0.1783], ["Hf", 0.7856, 0.708, 0.1955], ["O", 0.3054, 0.2032, 0.2197], ["N", 0.7991, 0.4801, 0.6823], ["La", 0.3961, 0.1316, 0.6709], ["Hf", 0.0029, 0.4852, 0.6566], ["Hf", 0.7383, 0.3046, 0.7112], ["Hf", 0.8286, 0.9013, 0.0041], ["O", 0.4188, 0.6655, 0.4459], ["O", 0.1855, 0.4927, 0.6238], ["O", 0.6054, 0.9344, 0.3611], ["O", 0.8886, 0.0736, 0.0831], ["O", 0.8813, 0.8474, 0.4341], ["N", 0.4592, 0.8616, 0.0111], ["N", 0.9951, 0.0114, 0.6539], ["N", 0.5619, 0.2302, 0.3206], ["O", 0.4121, 0.4375, 0.7708], ["O", 0.0734, 0.5279, 0.1104], ["Hf", 0.5456, 0.0336, 0.9364], ["Hf", 0.0371, 0.1843, 0.7252], ["O", 0.1529, 0.0377, 0.3981], ["O", 0.8293, 0.3166, 0.2811], ["La", 0.5262, 0.5662, 0.2913], ["O", 0.6032, 0.3433, 0.0804], ["N", 0.545, 0.0814, 0.1151], ["N", 0.7615, 0.5324, 0.1591], ["O", 0.2213, 0.8513, 0.9098], ["La", 0.763, 0.68, 0.7884], ["O", 0.3815, 0.3489, 0.0304], ["O", 0.7192, 0.6738, 0.3716], ["O", 0.7152, 0.7539, 0.9925], ["O", 0.4717, 0.5572, 0.0976], ["O", 0.1361, 0.8743, 0.2121], ["O", 0.4603, 0.1877, 0.8815], ["O", 0.0785, 0.5931, 0.8076], ["O", 0.3789, 0.9032, 0.2425], ["O", 0.7565, 0.3229, 0.5068], ["O", 0.0996, 0.8207, 0.5198], ["O", 0.2166, 0.1743, 0.7524], ["Hf", 0.3787, 0.8114, 0.8376], ["Hf", 0.9242, 0.452, 0.2108], ["O", 0.034, 0.1611, 0.9061], ["N", 0.9095, 0.3501, 0.0425], ["O", 0.3876, 0.2737, 0.4946], ["N", 0.8528, 0.176, 0.755], ["Hf", 0.9914, 0.6788, 0.446], ["O", 0.3004, 0.7049, 0.7091], ["Hf", 0.5463, 0.6814, 0.9968], ["Hf", 0.0742, 0.7032, 0.1857], ["La", 0.0747, 0.8087, 0.7422], ["Hf", 0.747, 0.4448, 0.0058], ["N", 0.9363, 0.6383, 0.2788], ["O", 0.9343, 0.7772, 0.0966], ["O", 0.0597, 0.3335, 0.3164], ["O", 0.7178, 0.9268, 0.6153], ["Hf", 0.4772, 0.2467, 0.1608], ["O", 0.6106, 0.5311, 0.9113], ["O", 0.6746, 0.6844, 0.585], ["La", 0.4834, 0.6131, 0.6275], ["Hf", 0.7064, 0.8302, 0.4699], ["O", 0.2465, 0.6936, 0.1204]]}, "run_times": ["r²SCAN and HSE06 on the channel's crystal in our DFT code (4 atoms): 11 s on 16 vCPUs (Intel Xeon).", "melt, quench and vibrations of the glass with PET-MAD, 6 runs (99 atoms): 1,258 to 2,766 s each on 4 vCPUs (AMD EPYC, Intel Xeon).", "r²SCAN relaxation of the glass in our DFT code, 6 runs (99 atoms): 297 to 1,242 s each on 16 vCPUs (Intel Xeon).", "levels of the glass in our DFT code, once with HSE06 and twice with dielectric-dependent PBE0, 6 runs (99 atoms): 712 to 1,100 s each on 16 vCPUs (Intel Xeon).", "melt and quench of the insulator on the channel with PET-MAD, 10 runs (283 atoms): 1,078 to 2,027 s each on 16 vCPUs (AMD EPYC, Intel Xeon).", "r²SCAN relaxation of the stack in our DFT code, 10 runs (373 atoms): 507 to 1,505 s each on 16 vCPUs (Intel Xeon)."]}